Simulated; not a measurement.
{"material": "amorphous Zr₆₃Ti₃₇", "nominal_atomic_percent": {"Ti": 37.0, "Zr": 63.0}, "how_its_cells_were_made": "The learned potential PET-MAD-S 1.6 cooled 6 melts of about 100 atoms (starting temperature 1600 to 1800 K) at 39 to 130 K/ps, with its pressure corrected to DFT's, to 45% of their starting temperature, and then to 300 K in a few ps. VASP, in r²SCAN at one k-point, without spin, then relaxed each glass's atoms and volume at 0 K. So fast a quench leaves more disorder than a real glass has, and the composition may really crystallise or unmix.", "cell": "Number 4 of 5. One cell's values scatter about the glass's.", "atoms_in_the_cell": {"Ti": 37, "Zr": 63}, "structure": {"method": "A learned potential's quench, relaxed in r²SCAN by VASP.", "cubic_cell_side_angstrom": 12.818, "positions_angstrom": {"Ti": [[4.16, 9.59, 9.77], [8.49, 7.98, 4.28], [4.46, 5.02, 5.12], [6.03, 9.45, 4.59], [9.34, 5.78, 6.3], [7.93, 10.93, 5.72], [6.17, 2.02, 1.33], [6.86, 0.68, 11.7], [0.81, 4.09, 1.98], [7.88, 4.34, 1.09], [3.87, 7.76, 5.19], [7.44, 5.13, 11.11], [9.37, 7.21, 11.49], [0.13, 3.71, 12.2], [3.09, 4.8, 7.64], [11.66, 1.35, 7.15], [12.38, 2.34, 9.63], [1.31, 2.88, 6.86], [4.3, 0.94, 12.31], [2.0, 11.12, 10.47], [12.13, 6.9, 11.71], [7.7, 1.75, 3.64], [5.69, 6.92, 3.24], [2.93, 5.72, 2.77], [1.65, 5.78, 5.28], [5.66, 12.25, 1.3], [9.18, 8.57, 6.84], [5.7, 4.74, 8.6], [7.25, 4.65, 3.72], [4.82, 3.82, 2.65], [11.38, 1.38, 12.22], [6.27, 12.13, 3.92], [1.06, 7.11, 7.48], [5.79, 3.37, 11.84], [1.57, 6.09, 0.2], [0.18, 11.73, 12.48], [5.05, 1.66, 4.27]], "Zr": [[0.61, 9.07, 0.63], [4.09, 5.68, 10.72], [1.01, 5.08, 9.85], [3.04, 3.51, 0.22], [6.4, 7.94, 11.08], [10.98, 9.86, 4.35], [11.41, 9.69, 11.18], [0.76, 11.33, 2.92], [9.6, 1.33, 9.05], [8.45, 10.1, 12.68], [4.33, 2.07, 7.12], [1.3, 8.94, 5.03], [0.14, 1.3, 1.53], [7.25, 11.82, 8.86], [5.79, 9.4, 1.5], [6.62, 2.13, 9.29], [10.8, 5.22, 0.73], [2.52, 3.08, 4.22], [10.2, 2.7, 2.29], [0.09, 11.6, 5.97], [8.48, 10.51, 2.84], [4.33, 12.68, 9.48], [3.06, 11.1, 0.4], [6.55, 6.61, 6.05], [2.55, 10.15, 7.61], [11.01, 7.08, 8.81], [3.14, 0.86, 2.2], [8.84, 2.65, 11.78], [7.93, 7.32, 1.31], [8.88, 3.98, 8.29], [3.04, 8.46, 2.4], [1.54, 1.09, 11.54], [12.79, 1.36, 4.46], [3.57, 8.18, 12.33], [10.95, 11.62, 1.41], [2.66, 0.25, 5.42], [1.74, 0.53, 8.28], [10.55, 8.35, 1.55], [6.69, 3.55, 6.11], [11.59, 7.2, 5.57], [0.1, 6.93, 2.81], [1.31, 8.38, 10.2], [5.24, 5.83, 0.64], [8.57, 0.35, 1.11], [10.06, 11.61, 7.3], [4.03, 7.3, 8.09], [10.76, 4.64, 10.55], [12.22, 12.14, 9.47], [12.16, 4.31, 4.36], [3.64, 10.9, 3.71], [5.09, 11.67, 6.51], [9.78, 5.73, 3.34], [7.7, 0.86, 6.53], [3.28, 2.87, 9.82], [12.41, 9.47, 7.82], [8.96, 9.5, 9.57], [7.84, 6.72, 8.82], [9.62, 2.96, 5.4], [6.25, 9.19, 7.7], [9.64, 12.23, 11.16], [11.89, 4.45, 7.42], [10.03, 0.05, 4.21], [5.78, 10.92, 11.52]]}}, "density": {"method": "The volume that VASP's r²SCAN gave after the learned potential's quench.", "known_error": "Against 31 measured amorphous metals it was 3% high on average, and its root-mean-square error in a change was 9%.", "g_per_cm3": 5.93}, "resistivity": {"method": "Calculated by the Kubo–Greenwood formula, in r²SCAN without spin, by our plane-wave PAW DFT code, at 500 eV on a shifted 3×3×3 mesh. The formula's delta function is broadened to a half-width of 0.1 eV at 1/e of its height. The conductivity is averaged over the axes. The structure is VASP's relaxed one, with no thermal motion, so the temperature enters only by the Fermi function. Spin–orbit coupling, localisation beyond the cell, and a real sample's impurities, voids and surfaces are left out.", "known_error": "It narrowly missed our bar on 93 measured amorphous metals with under 40% of Mn, Fe and Co. It was about 10% low on average, and the root-mean-square error of the logarithm was 26% (32% among films), against 53% for one constant. By a split made afterwards, the 71 that are based on transition metals give 21% against 28%, with 83% of clearly different pairs in the right order, where our bar is 85%. All ten that measure over 300 µΩ cm came out at 0.4 to 0.7 of that. Only one of the 93 held nitrogen, and none was a boride or phosphide of an early transition metal.", "at_300_k_microohm_cm": 157.0, "at_other_broadenings_microohm_cm": {"0.05 eV": 154.0, "0.2 eV": 153.0, "0.4 eV": 145.0}, "notes_on_the_results": {"cautions": ["Among the checked alloys that were calculated at 100 to 200 µΩ cm, one constant did as well as this method (22%), so a small difference from another such alloy may not be real."]}}, "density_of_states": {"method": "Our sums over the same levels, in r²SCAN without spin, by our plane-wave PAW DFT code, each broadened by exp(−x²/s²) with s = 0.15 eV, and counting both spins.", "known_error": "It wasn't checked against measurements. A measured Sommerfeld coefficient is larger than the bare one, by the electrons' coupling to vibrations and spins.", "at_the_fermi_level_per_ev_and_atom": 1.2}, "run_times": ["r²SCAN ground state and Kubo–Greenwood sums in our DFT code (100 atoms): 378 s on 16 vCPUs (AMD EPYC)."]}